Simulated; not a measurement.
{"series": "Bi adatoms on metals' hcp (10-10) faces", "what_changes": "the substrate's metal", "about": "These values are gathered from the members' own records, and the series may have further members that aren't given here. A pair of members is compared in the methods that have both. The methods disagree on it if two put it in opposite orders, each by more than any stated margin, and it's otherwise too close to tell if one is within that margin. Signs are counted likewise. A percentage is null where the mean size is within the margin. Agreement between methods doesn't show that they're right.", "quantities": [{"quantity": "barrier for hopping, in the easiest direction, in eV", "methods_and_checks": ["Plane-wave PAW in the DFT code. Sites and paths were searched on a learned potential that was corrected to each member's first method, and were converged in every semilocal one, while any hybrid's values are single points. A barrier for hopping is the highest saddle on the lowest route that was found from the adatom's lowest site to a copy of it, less that site's energy. On flat faces, mostly of metals, r²SCAN+rVV10's barriers have a median error of 26% against 87 measurements, which misses our mark of 20%."], "members": [{"member": "Co(10-10)", "note": "Its own record lists a doubt.", "RPBE": 0.16}, {"member": "Ru(10-10)", "note": "Its own record lists a doubt.", "PBEsol": 0.276, "r²SCAN+rVV10": 0.34, "RPBE": 0.27}]}, {"quantity": "barrier for hopping, in any other direction, in eV", "methods_and_checks": ["Plane-wave PAW in the DFT code. Sites and paths were searched on a learned potential that was corrected to each member's first method, and were converged in every semilocal one, while any hybrid's values are single points. A barrier for hopping is the highest saddle on the lowest route that was found from the adatom's lowest site to a copy of it, less that site's energy. On flat faces, mostly of metals, r²SCAN+rVV10's barriers have a median error of 26% against 87 measurements, which misses our mark of 20%."], "members": [{"member": "Co(10-10)", "note": "Its own record lists a doubt.", "RPBE": 0.868, "r²SCAN+rVV10": 0.979}, {"member": "Ru(10-10)", "note": "Its own record lists a doubt.", "PBEsol": 1.126, "r²SCAN+rVV10": 1.135, "RPBE": 0.934}], "agreement": {"margin": 0.02, "r²SCAN+rVV10 against RPBE": {"on_each_member's_sign": {"agree": 2, "disagree": 0}, "on_each_pair's_order": {"agree": 1, "disagree": 0}, "mean_difference": 0.156, "mean_absolute_difference_as_percent_of_the_mean_size": 17.3, "mean_absolute_difference_in_changes_between_members_as_percent_of_their_mean_size": 136.4}}}, {"quantity": "adsorption energy, in eV", "methods_and_checks": ["Plane-wave PAW in the DFT code. Sites and paths were searched on a learned potential that was corrected to each member's first method, and were converged in every semilocal one, while any hybrid's values are single points. An adsorption energy is from the clean slab and the free atom, and is negative where the atom binds. Against 26 measured adsorption energies of metal atoms, nearly all on metals, r²SCAN+rVV10's median error is 26% (0.53 eV; always guessing the measured median gives 15%), and it binds too strongly in 21. That misses our mark of 10%."], "members": [{"member": "Co(10-10)", "note": "Its own record lists a doubt.", "RPBE": -3.453, "r²SCAN+rVV10": -3.999}, {"member": "Ru(10-10)", "note": "Its own record lists a doubt.", "PBEsol": -5.136, "r²SCAN+rVV10": -4.842, "RPBE": -4.074}], "agreement": {"margin": 0.02, "all methods": {"on_each_member's_sign": {"agree": 2, "disagree": 0}, "on_each_pair's_order": {"agree": 1, "disagree": 0}}, "r²SCAN+rVV10 against RPBE": {"on_each_member's_sign": {"agree": 2, "disagree": 0}, "on_each_pair's_order": {"agree": 1, "disagree": 0}, "mean_difference": -0.657, "mean_absolute_difference_as_percent_of_the_mean_size": 17.5, "mean_absolute_difference_in_changes_between_members_as_percent_of_their_mean_size": 35.7}}}]}